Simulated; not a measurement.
{"formula": "La4Pt3Ga", "space_group": "Pmm2", "property": "orbital make-up of the electronic states", "method": {"name": "r²SCAN, with Löwdin's projections of the states", "program": "our DFT code", "known_error": "In our tests on 61 crystals, our DFT code and VASP agreed within 0.05 eV on a centre and 1 point on a share nine times in ten, but another choice of orbitals often changes a share by 10 to 60% of itself, and typically moves a centre by 0.1 eV, or by 0.3 for an early metal's d and 0.7 for a metal's p."}, "notes": ["Our DFT code projects the states on free atoms' orbitals, made orthogonal by Löwdin's method, and our own script averages over energy, so counts and shares are approximate.", "A shell's centre is the mean energy of the middle 80% of its filled states, over all its element's atoms, and its marks are the means around their 10% and 90% points. Its count includes its share of the bonds, so a formally empty shell has one too.", "Energies are from the Fermi level, and states are counted down to −12 eV, or −17 for La 5d, Ga 4s and Ga 4p. A shell may have gaps between its marks, so its centre is a mean and needn't be a level. Weight in a distant band can pull a mark far out, and the centre too.", "Densities of states are of both spins, and are converged to about 5%, except beside narrow peaks and in dips. Those at the Fermi level are averaged over about 0.1 eV, so beside a steep edge they take in its tail.", "The rest of the states lies in shells that aren't named, such as most elements' outer s, or in no orbital, as between the atoms. Most metals' empty p shells aren't projected on, so their neighbours' counts and shares take in part of that weight.", "The d shell of La is wide enough to take in part of the neighbours' states, so its weight in the filled states and at the Fermi level can be too high.", "The f shell of La is empty in the free atom, so its count is mixed in from other states, and its weight in the filled states and at the Fermi level depends much on the projection.", "These states are calculated without spin–orbit coupling, which would split Pt 5d."], "structure": {"cell": {"a": 4.019, "b": 4.532, "c": 11.409}, "sites": [["La", "1a", 0, 0, 0], ["La", "1b", 0, 0.5, 0.2836], ["La", "1c", 0.5, 0, 0.5049], ["La", "1d", 0.5, 0.5, 0.7668], ["Pt", "1a", 0, 0, 0.7301], ["Pt", "1b", 0, 0.5, 0.5486], ["Pt", "1c", 0.5, 0, 0.2164], ["Ga", "1d", 0.5, 0.5, 0.0685]], "relaxed_in": "r²SCAN", "starting_structure": "a calculated one from the Alexandria database"}, "values": {"filled_shells": {"La 5d": {"electrons_per_atom": 2.1, "centre_eV": -2.39, "lower_mark_eV": -4.9, "upper_mark_eV": -0.3}, "La 4f": {"electrons_per_atom": 0.2, "centre_eV": -2.16, "lower_mark_eV": -4.1, "upper_mark_eV": -0.2}, "Pt 5d": {"electrons_per_atom": 8.9, "centre_eV": -3.36, "lower_mark_eV": -4.3, "upper_mark_eV": -2.5}, "Ga 4s": {"electrons_per_atom": 1.2, "centre_eV": -6.06, "lower_mark_eV": -6.9, "upper_mark_eV": -2.6}, "Ga 4p": {"electrons_per_atom": 2.1, "centre_eV": -1.68, "lower_mark_eV": -4.0, "upper_mark_eV": -0.3}}, "states_at_the_fermi_level_per_eV_per_atom": 0.74, "mean_states_per_eV_per_atom_in_ranges_from_the_fermi_level": {"−1.5 to 0 eV": 0.55, "−0.3 to 0 eV": 0.66, "0 to 0.3 eV": 0.78, "0 to 1.5 eV": 0.97}, "shares_at_the_fermi_level_percent": {"La 5d": 59, "Ga 4p": 11, "La 4f": 6, "Pt 5d": 6, "the rest": 17}, "states_at_the_fermi_level_per_eV_per_atom_of_its_element": {"La 5d": 0.88, "La 4f": 0.095, "Pt 5d": 0.12, "Ga 4s": 0.024, "Ga 4p": 0.67}}, "ground_state": {"method": "r²SCAN", "program": "our DFT code", "energy_above_hull_meV_per_atom": 27, "magnetic_order": "none"}, "notes_on_the_results": {"notes": ["Within 1.5 eV of the Fermi level the density of states, per eV and atom and averaged over about 0.1 eV, is highest (1.52) at the upper end of that range. Within 1.5 eV of the Fermi level it is lowest (0.22) at the lower end of that range."]}, "run_times": {"this_property": ["Our DFT code, r²SCAN single point with density of states (8 atoms, 216 k-points, 1,440-point k-mesh for the density of states): 46 s on 16 vCPUs (AMD EPYC)."]}}